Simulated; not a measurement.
{"series": "Ions by the loss of Cl from SnClₙ(OH), in the gas", "what_changes": "the number of Cl ligands, n", "about": "These values are gathered from the members' own records, and the series may have further members that aren't given here. A pair of members is compared in the methods that have both. The methods disagree on it if two put it in opposite orders, each by more than any stated margin, and it's otherwise too close to tell if one is within that margin. Signs are counted likewise. A percentage is null where the mean size is within the margin. Agreement between methods doesn't show that they're right.", "quantities": [{"quantity": "the threshold at 0 K of dissociative attachment, with the electron on what is lost, in eV", "methods_and_checks": ["A threshold is the least energy that an electron has to bring for the parts at rest, with no barrier or resonance calculated, and a negative one means that the step gives out energy. Single points in PySCF, in a triple-zeta basis with diffuse functions (quadruple zeta for CCSD(T)), on ωB97X-D3(BJ) structures, with a shared spin–orbit shift and, unless the value is vertical, zero-point energy. A member may never have been made. Each ion has the lowest form that any start reached. Other isomers weren't searched for, and may lie lower. Thresholds of attachment aren't checked against measurements."], "members": [{"member": "e⁻ + SnCl(OH) → Sn(OH) + Cl⁻", "ωB97M-V": 0.57, "PBE0-D3(BJ)": 0.62, "r²SCAN-D4": 0.62, "B2GP-PLYP-D3(BJ)": 0.62, "CCSD(T)": 0.6}, {"member": "e⁻ + SnCl2(OH) → SnCl(OH) + Cl⁻", "ωB97M-V": -1.82, "PBE0-D3(BJ)": -1.67, "r²SCAN-D4": -1.61, "B2GP-PLYP-D3(BJ)": -1.84, "CCSD(T)": -1.83}, {"member": "e⁻ + SnCl3(OH) → SnCl2(OH) + Cl⁻", "ωB97M-V": 0.02, "PBE0-D3(BJ)": 0.01, "r²SCAN-D4": -0.07, "B2GP-PLYP-D3(BJ)": 0.03, "CCSD(T)": 0.12}], "agreement": {"margin": 0.05, "all methods": {"on_each_member's_sign": {"agree": 2, "disagree": 1}, "on_each_pair's_order": {"agree": 3, "disagree": 0}}, "PBE0-D3(BJ) against ωB97M-V": {"on_each_member's_sign": {"agree": 2, "disagree": 0, "too_close_to_tell": 1}, "on_each_pair's_order": {"agree": 3, "disagree": 0}, "mean_difference": 0.0633, "mean_absolute_difference_as_percent_of_the_mean_size": 8.7, "mean_absolute_difference_in_changes_between_members_as_percent_of_their_mean_size": 6.7}, "r²SCAN-D4 against ωB97M-V": {"on_each_member's_sign": {"agree": 2, "disagree": 0, "too_close_to_tell": 1}, "on_each_pair's_order": {"agree": 3, "disagree": 0}, "mean_difference": 0.0567, "mean_absolute_difference_as_percent_of_the_mean_size": 14.5, "mean_absolute_difference_in_changes_between_members_as_percent_of_their_mean_size": 12.6}, "B2GP-PLYP-D3(BJ) against ωB97M-V": {"on_each_member's_sign": {"agree": 2, "disagree": 0, "too_close_to_tell": 1}, "on_each_pair's_order": {"agree": 3, "disagree": 0}, "mean_difference": 0.0133, "mean_absolute_difference_as_percent_of_the_mean_size": 3.3, "mean_absolute_difference_in_changes_between_members_as_percent_of_their_mean_size": 2.9}, "CCSD(T) against ωB97M-V": {"on_each_member's_sign": {"agree": 2, "disagree": 0, "too_close_to_tell": 1}, "on_each_pair's_order": {"agree": 3, "disagree": 0}, "mean_difference": 0.04, "mean_absolute_difference_as_percent_of_the_mean_size": 5.8, "mean_absolute_difference_in_changes_between_members_as_percent_of_their_mean_size": 4.6}}}, {"quantity": "the threshold at 0 K of dissociative ionisation, in eV", "methods_and_checks": ["A threshold is the least energy that an electron has to bring for the parts at rest, with no barrier or resonance calculated, and a negative one means that the step gives out energy. Single points in PySCF, in a triple-zeta basis with diffuse functions (quadruple zeta for CCSD(T)), on ωB97X-D3(BJ) structures, with a shared spin–orbit shift and, unless the value is vertical, zero-point energy. A member may never have been made. Each ion has the lowest form that any start reached. Other isomers weren't searched for, and may lie lower. The check that follows covers only the members that are marked as within it. On 16 measured thresholds of dissociative ionisation (of halomethanes, three hydrides and three carbonyls), ωB97M-V is off by a mean of 0.25 eV (2.1%), which passes the limit of 3% that was set beforehand, as do its trends."], "members": [{"member": "e⁻ + SnCl(OH) → Sn(OH)⁺ + Cl + 2 e⁻", "ωB97M-V": 10.83, "PBE0-D3(BJ)": 10.88, "r²SCAN-D4": 10.99, "B2GP-PLYP-D3(BJ)": 10.79, "CCSD(T)": 10.84}, {"member": "e⁻ + SnCl2(OH) → SnCl(OH)⁺ + Cl + 2 e⁻", "ωB97M-V": 11.54, "PBE0-D3(BJ)": 11.51, "r²SCAN-D4": 11.57, "B2GP-PLYP-D3(BJ)": 11.47, "CCSD(T)": 11.54}, {"member": "e⁻ + SnCl3(OH) → SnCl2(OH)⁺ + Cl + 2 e⁻", "ωB97M-V": 12.09, "PBE0-D3(BJ)": 12.03, "r²SCAN-D4": 12.09, "B2GP-PLYP-D3(BJ)": 12.02, "CCSD(T)": 12.1}], "agreement": {"margin": 0.05, "all methods": {"on_each_member's_sign": {"agree": 3, "disagree": 0}, "on_each_pair's_order": {"agree": 3, "disagree": 0}}, "PBE0-D3(BJ) against ωB97M-V": {"on_each_member's_sign": {"agree": 3, "disagree": 0}, "on_each_pair's_order": {"agree": 3, "disagree": 0}, "mean_difference": -0.0133, "mean_absolute_difference_as_percent_of_the_mean_size": 0.4, "mean_absolute_difference_in_changes_between_members_as_percent_of_their_mean_size": 8.7}, "r²SCAN-D4 against ωB97M-V": {"on_each_member's_sign": {"agree": 3, "disagree": 0}, "on_each_pair's_order": {"agree": 3, "disagree": 0}, "mean_difference": 0.0633, "mean_absolute_difference_as_percent_of_the_mean_size": 0.6, "mean_absolute_difference_in_changes_between_members_as_percent_of_their_mean_size": 12.7}, "B2GP-PLYP-D3(BJ) against ωB97M-V": {"on_each_member's_sign": {"agree": 3, "disagree": 0}, "on_each_pair's_order": {"agree": 3, "disagree": 0}, "mean_difference": -0.06, "mean_absolute_difference_as_percent_of_the_mean_size": 0.5, "mean_absolute_difference_in_changes_between_members_as_percent_of_their_mean_size": 2.4}, "CCSD(T) against ωB97M-V": {"on_each_member's_sign": {"agree": 3, "disagree": 0}, "on_each_pair's_order": {"agree": 3, "disagree": 0}, "mean_difference": 0.00667, "mean_absolute_difference_as_percent_of_the_mean_size": 0.1, "mean_absolute_difference_in_changes_between_members_as_percent_of_their_mean_size": 0.8}}}, {"quantity": "the threshold at 0 K of dissociative attachment, with the electron on what remains, in eV", "methods_and_checks": ["A threshold is the least energy that an electron has to bring for the parts at rest, with no barrier or resonance calculated, and a negative one means that the step gives out energy. Single points in PySCF, in a triple-zeta basis with diffuse functions (quadruple zeta for CCSD(T)), on ωB97X-D3(BJ) structures, with a shared spin–orbit shift and, unless the value is vertical, zero-point energy. A member may never have been made. Each ion has the lowest form that any start reached. Other isomers weren't searched for, and may lie lower. Thresholds of attachment aren't checked against measurements."], "members": [{"member": "e⁻ + SnCl(OH) → Sn(OH)⁻ + Cl", "ωB97M-V": 3.36, "PBE0-D3(BJ)": 3.24, "r²SCAN-D4": 3.23, "B2GP-PLYP-D3(BJ)": 3.34, "CCSD(T)": 3.26}, {"member": "e⁻ + SnCl2(OH) → SnCl(OH)⁻ + Cl", "ωB97M-V": 0.71, "PBE0-D3(BJ)": 0.76, "r²SCAN-D4": 0.83, "B2GP-PLYP-D3(BJ)": 0.65, "CCSD(T)": 0.65}, {"member": "e⁻ + SnCl3(OH) → SnCl2(OH)⁻ + Cl", "ωB97M-V": -0.22, "PBE0-D3(BJ)": -0.17, "r²SCAN-D4": -0.17, "B2GP-PLYP-D3(BJ)": -0.31, "CCSD(T)": -0.22}], "agreement": {"margin": 0.05, "all methods": {"on_each_member's_sign": {"agree": 3, "disagree": 0}, "on_each_pair's_order": {"agree": 3, "disagree": 0}}, "PBE0-D3(BJ) against ωB97M-V": {"on_each_member's_sign": {"agree": 3, "disagree": 0}, "on_each_pair's_order": {"agree": 3, "disagree": 0}, "mean_difference": -0.00667, "mean_absolute_difference_as_percent_of_the_mean_size": 5.1, "mean_absolute_difference_in_changes_between_members_as_percent_of_their_mean_size": 4.7}, "r²SCAN-D4 against ωB97M-V": {"on_each_member's_sign": {"agree": 3, "disagree": 0}, "on_each_pair's_order": {"agree": 3, "disagree": 0}, "mean_difference": 0.0133, "mean_absolute_difference_as_percent_of_the_mean_size": 7.0, "mean_absolute_difference_in_changes_between_members_as_percent_of_their_mean_size": 7.0}, "B2GP-PLYP-D3(BJ) against ωB97M-V": {"on_each_member's_sign": {"agree": 3, "disagree": 0}, "on_each_pair's_order": {"agree": 3, "disagree": 0}, "mean_difference": -0.0567, "mean_absolute_difference_as_percent_of_the_mean_size": 4.0, "mean_absolute_difference_in_changes_between_members_as_percent_of_their_mean_size": 2.0}, "CCSD(T) against ωB97M-V": {"on_each_member's_sign": {"agree": 3, "disagree": 0}, "on_each_pair's_order": {"agree": 3, "disagree": 0}, "mean_difference": -0.0533, "mean_absolute_difference_as_percent_of_the_mean_size": 3.7, "mean_absolute_difference_in_changes_between_members_as_percent_of_their_mean_size": 2.8}}}]}